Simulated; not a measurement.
{"property": "hyperfine couplings of a paramagnetic defect, as ESR and ENDOR would see them", "host": "β-Si₃N₄", "formula": "Si3N4", "defect": "a vacancy of Si", "symbol": "v_Si", "charge": 0, "spin_S": "1", "method": "Every coupling is calculated by DFT, and not measured, in the plane-wave PAW program VASP 6.6.1 (a patched build), with the tensors as in Szász, Hornos, Marsman and Gali (Phys. Rev. B 88, 075202). Each is under its method's name: the screened hybrid HSE06; DD-PBE0, an unscreened hybrid with a share of 1/ε∞ = 0.248 of exact exchange (with ε∞ from r²SCAN in our DFT code); the meta-GGA r²SCAN; or the GGA PBEsol. With less exact exchange a trapped carrier tends to spread further. The cell has 168 sites, on r²SCAN's lattice from our DFT code, with the Γ point alone, a cutoff of 400 eV and the PAW files N and Si_GW. The starting structure and the spin came from an earlier search over sites, shapes and spins, in r²SCAN and HSE06 in our DFT code. HSE06 relaxed it at that spin, aiming at forces under 0.05 eV/Å. Each method was then made self-consistent at that one structure and spin, from HSE06's orbitals. The contact term includes VASP's perturbative term for the core's polarisation at N, which VASP finds with a GGA's potential in every method. It leaves out the frozen core's polarisation at Si. No zero-field splitting is given, since this method can't give one for spins on heavier atoms or on separate anions. The calculation is scalar-relativistic, with no spin–orbit coupling, and so has no g shift and no orbital term. It has no vibrations either. Nuclear spins, moments and abundances are from EasySpin's table, after Stone (IAEA INDC(NDS)-0658 and 0650).", "lab_check": "For nuclei other than transition-metal guests' own, the method passed its check against 73 measured couplings of 45 centres: HSE06's median error in a coupling's size was 7%, with 65 within 30%. DD-PBE0's was 7%, r²SCAN's 10% and PBEsol's 19%. HSE06's median error in 16 measured quadrupole couplings' sizes was 8%, and 58 of 71 centres had the point group of their source's model. Signs weren't checked, and many of the measured values were read from abstracts or from others' tables. Another 8 measured centres have no finished calculation.", "known_error": "In tests in HSE06 on a few centres, the largest coupling of the atom with the most spin changed by up to 7% in a cell twice as large (5 centres, in SiC, AlN, Si₃N₄ and HfO₂), by up to 3% with a higher cutoff and finer grids (9 centres), and by under 1% when relaxed further (10). In the first two of those tests, weaker couplings changed by up to 11% and 6%. All of those were at the Γ point. For five more centres in smaller cells of InGaZnO₄, In₂O₃ and ZnO, three of them at a mean-value point, the higher cutoff and finer grids changed none by over 4%. In narrower gaps the spin reaches further, and the errors are larger: for Se⁺ in Si, in PBEsol, 512 sites on a mesh changed the nearest Si's coupling by about 20%, and a weaker one by over a factor of two. Each PAW file was tested on a few small radicals or free ions, against all-electron X2C in PySCF in the same functional, with the coupling's operator by our own code. Each isotope below has VASP's error in a for the worst test with s-like spin, and for the worst with pure p or d spin, whose a comes from polarisation alone, where there was such a test. Those errors are percentages of the all-electron HSE06 value, and a positive one lies on the side away from zero. With p or d spin, much of r²SCAN's and PBEsol's difference from HSE06 in a is this error in the core's treatment, so b and the atoms' spins compare the functionals more fairly. The field gradients weren't tested in that way. Quadrupole couplings of B, Zn, Ga, Ge and In may be somewhat off. Searching 61 defects again, with three times the random moves, found a lower state at 7 of their 183 stable charges (4%).", "definitions": "Couplings are for H = S·A·I, with the state's whole spin S, and include the sign of the isotope's magnetic moment. The isotropic part a is the contact term. The axial part b is half of the dipolar principal value of largest size, so an axial tensor has a + 2b along its axis and a − b across it. At g = 2, 28.0 MHz splits a line by 1 mT. Vzz is the electric field gradient's principal value of largest size, and η is |Vxx − Vyy|/|Vzz|. In the methods other than HSE06, b and Vzz are from the principal values whose axes lie nearest to HSE06's. An atom's spin is the net spin, in electrons, of all the space that is nearer to it than to any other atom, so a vacancy's is shared among its neighbours. The parts by angular momentum are those within its PAW sphere, which misses much of a diffuse orbital and can take in some of a neighbour's. Places are in Å from the defect's middle. They and the axes are in the Cartesian frame of the primitive cell below. A small v is a vacancy.", "structure_in_HSE06": {"in_words": "One N lies between the sites, with 1 N at 1.50 Å and 2 Si at 1.73 to 1.77 Å. A 4-fold site of Si is empty, 2.75 Å from the N. A 3-fold site of N is empty, 1.05 Å from the N. The two empty sites are 1.73 Å apart. Of the host's other atoms, these have drawn together: Si–N from 3.11 to 1.79 Å. Of the host's other atoms, these have drawn apart: Si–N from 1.73 to 2.59 Å. A host's atom between the sites, with an empty site beside it, has sometimes just swung aside, with its bonds whole.", "atoms_as_element_x_y_z_spin": ["N 0.88 -0.90 0.00 0.00", "N 1.67 -2.18 0.00 0.00", "Si -0.79 -1.35 0.00 0.00", "Si 1.96 0.49 0.00 0.00", "N -2.30 -0.40 0.00 0.00", "N -1.15 1.98 -1.56 0.82", "N -1.17 1.98 1.58 0.82"]}, "spin_on_all_atoms_by_element": {"HSE06": {"N": 1.97, "Si": 0.03}, "DD-PBE0": {"N": 1.97, "Si": 0.03}, "r²SCAN": {"N": 1.99, "Si": 0.01}, "PBEsol": {"N": 1.97, "Si": 0.03}}, "isotopes": {"¹⁴N": {"I": "1", "γ/2π_MHz/T": 3.078, "Q_barn": 0.02044, "natural_abundance_percent": 99.632, "tests_on_radicals": {"with s-like spin": {"all_electron_a_in_HSE06_MHz": 127, "VASP's_error_percent": {"HSE06": 2, "r²SCAN": 13, "PBEsol": 5}}, "with pure p spin": {"all_electron_a_in_HSE06_MHz": 26.2, "VASP's_error_percent": {"HSE06": 6, "r²SCAN": 67, "PBEsol": 22}}, "VASP's_error_in_b_in_HSE06_percent": 3}}, "²⁹Si": {"I": "1/2", "γ/2π_MHz/T": -8.465, "natural_abundance_percent": 4.6832, "tests_on_radicals": {"with s-like spin": {"all_electron_a_in_HSE06_MHz": -416, "VASP's_error_percent": {"HSE06": 1, "r²SCAN": -5, "PBEsol": 2}}, "with pure p spin": {"all_electron_a_in_HSE06_MHz": -145, "VASP's_error_percent": {"HSE06": 3, "r²SCAN": -15, "PBEsol": 8}}, "VASP's_error_in_b_in_HSE06_percent": -1}}}, "about_the_shells": "No symmetry was imposed on the runs. The approximate point group has those of the crystal's operations that keep the nearby atoms within 0.07 Å (0.2 Å in a flexible network, if its bonds match), and the main spins and their couplings within 15%, in HSE06 or on a mesh if one was run. Spins and tensors are averaged over it, since the supercell and its k-point often have less symmetry than the defect. Where they split like nuclei by more than that, the group found is too low. A shell is the nuclei of one element that lie about as far from the defect's middle and whose principal values match within about 5% of the largest, by symmetry or by chance. Its values are their mean, and its place, neighbours and axis are those of one of them. Only the defect's own atoms, those with the most spin and the most strongly coupled are given, and none that lies nearly as close to the defect's image in the next cell. The values are for one frozen structure, whose spin can be gathered on fewer atoms than ESR finds. A real centre that hops or tunnels between like distortions shows their average, and one on another of the host's sites may differ.", "approximate_point_group": "Cs", "shells": [{"nucleus": "¹⁴N", "count": 1, "role": "the defect's own", "place_Å": "0.88 -0.90 0.00", "from_the_nearest_atom_with_the_most_spin_Å": 3.86, "neighbours": "1 N at 1.50 Å and 2 Si at 1.73 to 1.77 Å", "spin_on_each_atom": {"HSE06": -0.001, "DD-PBE0": -0.001, "r²SCAN": -0.001, "PBEsol": 0.0}, "isotropic_a_MHz": {"HSE06": -0.19, "DD-PBE0": -0.19, "r²SCAN": -0.23, "PBEsol": -0.2}, "core's_part_of_a_in_HSE06_MHz": 0.0, "axial_b_MHz": {"HSE06": 0.06, "DD-PBE0": 0.06, "r²SCAN": 0.06, "PBEsol": 0.03}, "principal_values_in_HSE06_MHz": [-0.26, -0.24, -0.06], "axis_of_b_in_HSE06": "-0.53 0.85 0.00", "quadrupole_coupling_eQVzz/h_MHz": {"HSE06": 6.87, "DD-PBE0": 6.87, "r²SCAN": 6.98, "PBEsol": 6.58}, "η_in_HSE06": 0.82}, {"nucleus": "¹⁴N", "count": 2, "role": "the one with the most spin in HSE06", "place_Å": "-1.17 1.98 1.58", "neighbours": "2 Si at 1.70 to 1.71 Å", "spin_on_each_atom": {"HSE06": 0.819, "DD-PBE0": 0.82, "r²SCAN": 0.769, "PBEsol": 0.616}, "spin_in_its_sphere_in_HSE06": {"s": 0.018, "p": 0.514}, "isotropic_a_MHz": {"HSE06": 11.6, "DD-PBE0": 11.5, "r²SCAN": 22.6, "PBEsol": 9.22}, "core's_part_of_a_in_HSE06_MHz": -18.4, "axial_b_MHz": {"HSE06": 18.6, "DD-PBE0": 18.6, "r²SCAN": 17.8, "PBEsol": 13.1}, "principal_values_in_HSE06_MHz": [48.8, -7.34, -6.62], "axis_of_b_in_HSE06": "0.99 -0.03 -0.13", "quadrupole_coupling_eQVzz/h_MHz": {"HSE06": 5.68, "DD-PBE0": 5.7, "r²SCAN": 5.29, "PBEsol": 3.75}, "η_in_HSE06": 0.56}, {"nucleus": "²⁹Si", "count": 2, "place_Å": "-1.12 0.98 -2.94", "from_the_nearest_atom_with_the_most_spin_Å": 1.7, "neighbours": "4 N at 1.70 to 1.74 Å", "spin_on_each_atom": {"HSE06": 0.006, "DD-PBE0": 0.006, "r²SCAN": 0.002, "PBEsol": 0.006}, "spin_in_its_sphere_in_HSE06": {"s": -0.004, "p": -0.007, "d": 0.009}, "isotropic_a_MHz": {"HSE06": 16.0, "DD-PBE0": 16.0, "r²SCAN": 16.1, "PBEsol": 10.7}, "axial_b_MHz": {"HSE06": -0.44, "DD-PBE0": -0.44, "r²SCAN": -0.39, "PBEsol": -0.53}, "principal_values_in_HSE06_MHz": [16.5, 16.4, 15.1], "axis_of_b_in_HSE06": "0.61 -0.50 -0.61"}, {"nucleus": "²⁹Si", "count": 2, "place_Å": "-1.33 3.69 1.46", "from_the_nearest_atom_with_the_most_spin_Å": 1.71, "neighbours": "4 N at 1.71 to 1.74 Å", "spin_on_each_atom": {"HSE06": 0.005, "DD-PBE0": 0.006, "r²SCAN": 0.001, "PBEsol": 0.004}, "spin_in_its_sphere_in_HSE06": {"s": -0.003, "p": -0.009, "d": 0.009}, "isotropic_a_MHz": {"HSE06": 14.8, "DD-PBE0": 14.7, "r²SCAN": 15.2, "PBEsol": 10.5}, "axial_b_MHz": {"HSE06": -0.34, "DD-PBE0": -0.34, "r²SCAN": -0.25, "PBEsol": -0.33}, "principal_values_in_HSE06_MHz": [15.3, 14.9, 14.1], "axis_of_b_in_HSE06": "0.38 0.93 0.01"}, {"nucleus": "¹⁴N", "count": 2, "place_Å": "-2.19 4.12 -2.91", "from_the_nearest_atom_with_the_most_spin_Å": 2.73, "neighbours": "3 Si at 1.73 to 1.74 Å", "spin_on_each_atom": {"HSE06": 0.036, "DD-PBE0": 0.035, "r²SCAN": 0.046, "PBEsol": 0.061}, "spin_in_its_sphere_in_HSE06": {"s": 0.002, "p": 0.026}, "isotropic_a_MHz": {"HSE06": 1.72, "DD-PBE0": 1.7, "r²SCAN": 2.27, "PBEsol": 1.52}, "core's_part_of_a_in_HSE06_MHz": -0.99, "axial_b_MHz": {"HSE06": 1.07, "DD-PBE0": 1.06, "r²SCAN": 1.35, "PBEsol": 1.61}, "principal_values_in_HSE06_MHz": [3.86, 0.68, 0.62], "axis_of_b_in_HSE06": "0.13 0.89 -0.44", "quadrupole_coupling_eQVzz/h_MHz": {"HSE06": -2.09, "DD-PBE0": -2.1, "r²SCAN": -1.94, "PBEsol": -1.72}, "η_in_HSE06": 0.22}, {"nucleus": "¹⁴N", "count": 2, "place_Å": "-2.52 -0.04 -2.91", "from_the_nearest_atom_with_the_most_spin_Å": 2.79, "neighbours": "3 Si at 1.74 Å", "spin_on_each_atom": {"HSE06": 0.029, "DD-PBE0": 0.028, "r²SCAN": 0.035, "PBEsol": 0.039}, "spin_in_its_sphere_in_HSE06": {"s": 0.002, "p": 0.021}, "isotropic_a_MHz": {"HSE06": 2.12, "DD-PBE0": 2.12, "r²SCAN": 2.3, "PBEsol": 1.23}, "core's_part_of_a_in_HSE06_MHz": -0.77, "axial_b_MHz": {"HSE06": 0.86, "DD-PBE0": 0.86, "r²SCAN": 1.04, "PBEsol": 1.06}, "principal_values_in_HSE06_MHz": [3.85, 1.28, 1.23], "axis_of_b_in_HSE06": "0.04 0.94 0.33", "quadrupole_coupling_eQVzz/h_MHz": {"HSE06": -2.28, "DD-PBE0": -2.29, "r²SCAN": -2.17, "PBEsol": -1.99}, "η_in_HSE06": 0.06}, {"nucleus": "¹⁴N", "count": 1, "place_Å": "1.57 2.22 0.00", "from_the_nearest_atom_with_the_most_spin_Å": 3.14, "neighbours": "3 Si at 1.77 Å", "spin_on_each_atom": {"HSE06": 0.032, "DD-PBE0": 0.032, "r²SCAN": 0.04, "PBEsol": 0.046}, "spin_in_its_sphere_in_HSE06": {"s": 0.002, "p": 0.023}, "isotropic_a_MHz": {"HSE06": 1.55, "DD-PBE0": 1.52, "r²SCAN": 2.02, "PBEsol": 1.08}, "core's_part_of_a_in_HSE06_MHz": -0.87, "axial_b_MHz": {"HSE06": 0.88, "DD-PBE0": 0.88, "r²SCAN": 1.1, "PBEsol": 1.19}, "principal_values_in_HSE06_MHz": [3.31, 0.83, 0.52], "axis_of_b_in_HSE06": "0.99 0.10 0.00", "quadrupole_coupling_eQVzz/h_MHz": {"HSE06": -2.53, "DD-PBE0": -2.54, "r²SCAN": -2.4, "PBEsol": -2.26}, "η_in_HSE06": 0.29}, {"nucleus": "²⁹Si", "count": 2, "place_Å": "0.48 6.04 1.45", "from_the_nearest_atom_with_the_most_spin_Å": 4.38, "neighbours": "4 N at 1.73 to 1.74 Å", "spin_on_each_atom": {"HSE06": 0.002, "DD-PBE0": 0.002, "r²SCAN": 0.002, "PBEsol": 0.001}, "spin_in_its_sphere_in_HSE06": {"p": 0.002}, "isotropic_a_MHz": {"HSE06": -2.11, "DD-PBE0": -2.16, "r²SCAN": -1.78, "PBEsol": -0.54}, "axial_b_MHz": {"HSE06": -0.39, "DD-PBE0": -0.39, "r²SCAN": -0.36, "PBEsol": -0.26}, "principal_values_in_HSE06_MHz": [-2.89, -1.74, -1.71], "axis_of_b_in_HSE06": "0.19 0.98 0.06"}], "agreement_between_methods": {"about": "Each is against HSE06. The overlap is 1 − Σ|s − s′|/Σ(|s| + |s′|) over all atoms, and is 1 where their spins are the same. The counts and the mean are over the shells above that have a principal value of 5 MHz or more in HSE06, and the mean is of the changes' sizes, in the principal value whose axis lies nearest to that of HSE06's largest. DD-PBE0 has nearly HSE06's share of exact exchange in this host, so their agreement is little test.", "DD-PBE0": {"overlap_of_the_atoms'_spins": 1.0, "shells_with_the_same_sign_of_a": "3 of 3", "same_strongest_shell": true, "mean_change_in_the_largest_principal_value_percent": 0}, "r²SCAN": {"overlap_of_the_atoms'_spins": 0.94, "shells_with_the_same_sign_of_a": "3 of 3", "same_strongest_shell": true, "mean_change_in_the_largest_principal_value_percent": 7}, "PBEsol": {"overlap_of_the_atoms'_spins": 0.79, "shells_with_the_same_sign_of_a": "3 of 3", "same_strongest_shell": true, "mean_change_in_the_largest_principal_value_percent": 29}}, "host_crystal": {"space_group": "P6_3/m", "primitive_cell_Å": ["0.0000 0.0000 -2.9061", "3.8027 -6.5865 0.0000", "-7.6055 0.0000 0.0000"], "supercell_matrix": [[0, 2, 1], [0, 1, -1], [-4, -1, 0]], "nearest_image_Å": 13.2}, "run_times": ["a rough start in PBEsol or PBEsol+U, an HSE06 relaxation, and the couplings in HSE06 and then in the three other methods, in VASP (167 atoms): 2,683 s on 16 vCPUs (AMD EPYC)."]}